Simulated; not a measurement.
{"formula": "La2Fe5B4", "space_group": "C2/m", "property": "relaxed structure and formation energy", "method": {"name": "r²SCAN", "program": "dft", "known_error": "On magnetic metals in our tests, it missed measured formation enthalpies by 0.08 eV per atom and volumes by 2% on average. Its competing phases and elements may have used any of our builds. Put on one zero, their energies agreed within 0.13 meV per atom in nine of ten, but about one magnetic run in fifty ended in another state."}, "notes": ["A learned potential took the relaxation's first steps, and DFT finished it. No distortion of lower symmetry was looked for, except any that an order of spins or orbitals brings, so the crystal may be unstable against one.", "The hull is built from a list of measured and predicted phases of these elements, in the same method. Most of those were relaxed by a learned potential and then loosely by DFT, which in a few left the potential's cell as it was.", "In our tests the cohesive energies of 22 transition metals missed by 0.4 eV per atom on average, and a compound carries its elements' errors in proportion.", "The states at the Fermi level are averaged over about 0.1 eV.", "A label such as Fe1 counts that element's sites, in the structure's order.", "Our list of phases has no other structure of this formula, so none was compared.", "r²SCAN puts the magnetic metals Cr, Fe and Co too low in energy beside many of their compounds, so one that has been made can seem unstable, most of all where that element is among its competing phases. In our tests, the formation energies of CoSb, Co₂P, Zr₂Co, HfCo₂, FeGe, FeSi and Cr₃Si lay about 0.1 to 0.2 eV per atom above measured ones, but those of Pt's alloys with Cr or Fe (CrPt₃, FePt, FePt₃ and Fe₃Pt) lay about as far below.", "r²SCAN can give a metal moments that are too large, or that the real one lacks, and can choose the wrong order."], "structure": {"cell": {"a": 10.147, "b": 5.039, "c": 7.029, "beta": 125.38}, "sites": [["La", "4i", 0.2777, 0, 0.8769], ["Fe", "2a", 0, 0, 0], ["Fe", "8j", 0.0883, 0.2502, 0.3782], ["B", "4i", 0.2298, 0, 0.326], ["B", "4i", 0.4107, 0, 0.3656]], "relaxed_in": "r²SCAN", "before_relaxation": {"source": "a calculated one from the Alexandria database", "space_group": "C2/m", "cell": {"a": 10.056, "b": 5.035, "c": 6.895, "beta": 125.13}, "sites": [["La", "4i", 0.2806, 0, 0.8703], ["Fe", "2a", 0, 0, 0], ["Fe", "8j", 0.0827, 0.2431, 0.3794], ["B", "4i", 0.2296, 0, 0.3332], ["B", "4i", 0.4086, 0, 0.3631]]}}, "values": {"formation_energy_eV_per_atom": -0.185, "energy_above_hull_meV_per_atom": 98, "cohesive_energy_eV_per_atom": 5.27, "band_gap_eV": 0.0, "states_at_fermi_level_per_eV_per_atom": 0.46, "unenhanced_sommerfeld_coefficient_mJ_per_K2_per_mol_of_atoms": 1.08, "density_g_per_cm3": 6.8, "volume_Å3_per_atom": 13.32, "magnetic_order": "ferromagnetic", "kind_of_order_is_decided_in_this_method": true, "net_moment_μB_per_formula_unit": 10.14, "dimensions_of_bonding": 3, "is_polar": false, "nearest_neighbours_Å": {"B–B": 1.69, "Fe–B": 2.1, "La–B": 2.87}, "neighbours": {"La": "5 B (3 at 2.87 and 2 at 3.02 Å), 11 Fe at 3.08 to 3.39 Å and 3 La (2 at 3.29 and 1 at 3.78 Å) [1 more B at 3.46 Å]", "Fe1": "2 B at 2.12 Å (180° apart), 4 Fe at 2.59 Å and 6 La (4 at 3.15 and 2 at 3.39 Å)", "Fe2": "4 B at 2.10 to 2.21 Å, 4 Fe (2 at 2.52, 1 at 2.59 and 1 at 2.68 Å) and 4 La at 3.08 to 3.33 Å [1 more Fe at 3.11 Å]", "B1": "1 B at 1.69 Å, 5 Fe (2 at 2.10, 1 at 2.12 and 2 at 2.21 Å) and 2 La at 2.87 Å", "B2": "2 B at 1.69 and 1.70 Å (123° apart), 4 Fe (2 at 2.16 and 2 at 2.19 Å) and 3 La (1 at 2.87 and 2 at 3.02 Å)"}, "lowest_mixture_of_other_formulas": [{"formula": "LaB4", "space_group": "P4/mbm", "share_of_atoms": 0.455, "formation_energy_eV_per_atom": -0.623, "structure_is_from": "the Materials Project"}, {"formula": "Fe", "share_of_atoms": 0.455}, {"formula": "La", "share_of_atoms": 0.091}], "energy_above_that_mixture_meV_per_atom": 98}, "notes_on_the_results": {"notes": ["The formation energy is relative to double hcp La, ferromagnetic bcc Fe and α-rhombohedral B.", "The relaxed crystal is itself among the listed phases, one built by analogy with a form of La₂Ni₅B₄."]}, "run_times": {"relaxation_and_ground_state": ["The learned potential PET-OMat, first guess at the structure, which DFT may not use (11 atoms): 12 s on 4 vCPUs (AMD EPYC).", "r²SCAN single point, 2 runs (11 atoms): 12 s (72 k-points, spin-polarised) and 20 s (300 k-points, light settings) on 4 vCPUs (Intel Xeon).", "r²SCAN single point, 25 runs (spin-polarised): from 11 s (11 atoms, 300 k-points, light settings) to 43 s (22 atoms, 180 k-points, light settings) on 16 vCPUs (Intel Xeon), summing to 9.9 min.", "r²SCAN relaxation, 4 runs (spin-polarised): from 31 s (22 atoms, 144 k-points, 5 steps) to 1.8 min (44 atoms, 80 k-points, 7 steps) on 16 vCPUs (Intel Xeon), summing to 3.6 min.", "r²SCAN single point with band energies (11 atoms, 600 k-points, bands at 434 k-points, spin-polarised): 51 s on 16 vCPUs (Intel Xeon).", "Together these used 3.9 vCPU-hours."]}}